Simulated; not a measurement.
{"formula": "K2CeW3O12", "space_group": "R-3m", "property": "relaxed structure and formation energy", "method": {"name": "r²SCAN", "program": "dft", "known_error": "On oxides and halides in our tests, it missed measured formation enthalpies by 0.07 eV per atom and volumes by 1% on average. Its competing phases and elements may have used any of our builds. Put on one zero, their energies agreed within 0.13 meV per atom in nine of ten, but about one magnetic run in fifty ended in another state."}, "notes": ["A learned potential took the relaxation's first steps, and DFT finished it. No distortion of lower symmetry was looked for, except any that an order of spins or orbitals brings, so the crystal may be unstable against one.", "The values with spin–orbit coupling rest on a further run, with no atom moved. All the others leave it out.", "The hull is built from a list of measured and predicted phases of these elements, in the same method. Most of those were relaxed by a learned potential and then loosely by DFT, which in a few left the potential's cell as it was.", "In our tests the cohesive energies of 22 transition metals missed by 0.4 eV per atom on average, and a compound carries its elements' errors in proportion.", "A label such as O1 counts that element's sites, in the structure's order.", "The formation energy is relative to bcc K, fcc Ce, bcc W and O₂ molecules.", "Our list of phases has no other structure of this formula, so none was compared.", "The gap in r²SCAN is typically 20 to 30% too narrow, by our tests.", "With spin–orbit coupling a gap in r²SCAN is usually too narrow, so it needn't be nearer the real one than the gap without."], "structure": {"cell": {"a": 7.382, "c": 18.83}, "sites": [["K", "6c", 0, 0, 0.3381], ["Ce", "3a", 0, 0, 0], ["W", "9d", 0.5, 0, 0.5], ["O", "18h", 0.1204, 0.8796, 0.1784], ["O", "18h", 0.1442, 0.8558, 0.9324]], "relaxed_in": "r²SCAN", "before_relaxation": {"source": "a calculated one from the Alexandria database", "space_group": "R-3m", "cell": {"a": 7.489, "c": 19.087}, "sites": [["K", "6c", 0, 0, 0.3393], ["Ce", "3a", 0, 0, 0], ["W", "9d", 0.5, 0, 0.5], ["O", "18h", 0.1215, 0.8785, 0.1794], ["O", "18h", 0.1427, 0.8573, 0.9328]]}}, "values": {"formation_energy_eV_per_atom": -2.518, "energy_above_hull_meV_per_atom": 84, "cohesive_energy_eV_per_atom": 6.05, "band_gap_eV": 2.18, "gap_is_direct": true, "least_direct_gap_eV": 2.18, "density_g_per_cm3": 5.39, "volume_Å3_per_atom": 16.46, "magnetic_order": "none", "formation_energy_with_spin_orbit_eV_per_atom": -2.51, "band_gap_with_spin_orbit_eV": 2.04, "least_direct_gap_with_spin_orbit_eV": 2.04, "dimensions_of_bonding": 3, "is_polar": false, "nearest_neighbours_Å": {"W–O": 1.89, "Ce–O": 2.24, "K–O": 2.78}, "neighbours": {"K": "3 O at 2.78 Å [KO₃, with angles of 98°; 3 more O at 3.38 Å]", "Ce": "6 O at 2.24 Å [CeO₆ octahedron]", "W": "6 O (2 at 1.89 and 4 at 1.92 Å) [WO₆ octahedron]", "O1": "2 W at 1.92 Å (148° apart)", "O2": "1 W at 1.89 Å, 1 Ce at 2.24 Å and 1 K at 2.78 Å"}, "shortest_distances_of_other_pairs_Å": {"W–W": 3.69, "Ce–W": 3.79, "K–W": 3.87}, "lowest_mixture_of_other_formulas": [{"formula": "K2W4O13", "space_group": "P1", "share_of_atoms": 0.528, "formation_energy_eV_per_atom": -2.369, "structure_is_from": "the Materials Project"}, {"formula": "K2W2O7", "space_group": "P2_1/c", "share_of_atoms": 0.306, "formation_energy_eV_per_atom": -2.396, "structure_is_from": "the Materials Project"}, {"formula": "CeO2", "space_group": "Fm-3m", "share_of_atoms": 0.167, "formation_energy_eV_per_atom": -3.718, "structure_is_from": "the Materials Project"}], "energy_above_that_mixture_meV_per_atom": 84}, "notes_on_the_results": {"notes": ["Through its 6 O, Ce shares corners with 6 W. Through its 6 O, W shares corners with 2 Ce and 4 W (W–O–W 148°). That count leaves out K.", "No moments survive from a start with parallel spins.", "The band gap is direct, at the zone-boundary point k = (0, 0, 1.5). Here k is in the reciprocal axes of the conventional cell."]}, "run_times": {"relaxation_and_ground_state": ["The learned potential PET-MAD, first guess at the structure, which DFT may not use (18 atoms): 15 s on 4 vCPUs (AMD EPYC).", "r²SCAN single point, 3 runs (18 atoms): from 12 s (3×3×3 k-mesh) to 22 s (5×5×5 k-mesh) on 4 vCPUs (Intel Xeon), summing to 53 s.", "r²SCAN relaxation (18 atoms, 3×3×3 k-mesh, 6 steps): 20 s on 4 vCPUs (Intel Xeon).", "r²SCAN single point with band energies, 2 runs (18 atoms, 3×3×3 k-mesh): 18 s (bands at 33 k-points) and 23 s (bands at 8 k-points) on 4 vCPUs (Intel Xeon).", "r²SCAN+SOC single point with band energies, 2 runs (18 atoms, 3×3×3 k-mesh): 12 s (bands at 7 k-points) and 16 s (with a search for the band edges over many further k-points) on 16 vCPUs (Intel Xeon).", "Together these used 16 vCPU-minutes."]}}